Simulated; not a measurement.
{"formula": "K2Ag2PuSe4", "space_group": "C2/m", "property": "relaxed structure and formation energy", "method": {"name": "r²SCAN+rVV10", "program": "dft", "known_error": "On compounds of Pa to Cm in our tests, with or without rVV10, it missed over 50 measured formation enthalpies by 0.07 to 0.08 eV per atom and 147 volumes by 2.2% on average."}, "notes": ["A learned potential took the relaxation's first steps, and DFT finished it. No distortion of lower symmetry was looked for, except any that an order of spins or orbitals brings, so the crystal may be unstable against one.", "The values with spin–orbit coupling rest on a further run, with no atom moved and the spins started along c. All the others leave it out. With Pa to Cm we haven't tested the coupling's effect on the formation energy against measurement, and it can differ much between functionals and between programs.", "The hull is built from a list of measured and predicted phases of these elements, in the same method. Most of those were relaxed by a learned potential and then loosely by DFT, which in a few left the potential's cell as it was.", "In our tests the cohesive energies of 22 transition metals missed by 0.4 eV per atom on average, and a compound carries its elements' errors in proportion.", "In our tests the cohesive energies of Th to Cm missed by up to 1 eV per atom.", "The density takes Pu's mass number as 244.", "A label such as Se1 counts that element's sites, in the structure's order.", "The formation energy is relative to bcc K, fcc Ag, distorted δ-Pu (not its usual form, antiferromagnetic in r²SCAN+rVV10, unlike the real metal) and trigonal Se.", "Our list of phases has no other structure of this formula, so none was compared.", "A partly filled 5f shell has several states in r²SCAN, and a calculation can end in one that is up to 0.1 eV per atom above the lowest, with another gap and another ranking of the magnetic orders.", "The moments on plutonium are the spins alone, without the orbital moment, which opposes the spin and is usually as large or larger. The real moments on plutonium, and their order, may be quite different, or they may vanish. With five 5f electrons plutonium's real moment is about 1 μB at most, and with six it is zero, so a larger spin here doesn't mean a larger real moment.", "Plutonium has no stable isotope, so this crystal is radioactive.", "r²SCAN+rVV10 can choose the wrong magnetic order, or give one to a crystal that really has none."], "caution": "Some of these results are doubtful; see the notes after them.", "values": {"formation_energy_eV_per_atom": -1.16, "energy_above_hull_meV_per_atom": 0, "cohesive_energy_eV_per_atom": 3.68, "band_gap_eV": 0.25, "gap_is_direct": false, "least_direct_gap_eV": 0.46, "density_g_per_cm3": 5.99, "volume_Å3_per_atom": 26.29, "magnetic_order": "antiferromagnetic", "kind_of_order_is_decided_in_this_method": true, "net_moment_μB_per_formula_unit": 0.0, "formation_energy_with_spin_orbit_eV_per_atom": -1.164, "band_gap_with_spin_orbit_eV": 0.27, "dimensions_of_bonding": 3, "is_polar": false, "nearest_neighbours_Å": {"Ag–Se": 2.62, "Pu–Se": 2.85, "K–Se": 3.33}, "neighbours": {"K": "7 Se (3 at 3.33, 2 at 3.45 and 2 at 3.49 Å)", "Ag": "4 Se (1 at 2.62, 2 at 2.69 and 1 at 2.76 Å) and 2 Ag at 2.90 Å [AgSe₄ tetrahedron, angles 103 to 116°]", "Pu": "6 Se (2 at 2.85 and 4 at 2.88 Å) [PuSe₆ octahedron, angles 85 to 95°]", "Se1": "3 Ag (2 at 2.69 and 1 at 2.76 Å), 1 Pu at 2.85 Å and 3 K at 3.33 Å", "Se2": "1 Ag at 2.62 Å, 2 Pu at 2.88 Å and 4 K (2 at 3.45 and 2 at 3.49 Å)"}, "shortest_distances_of_other_pairs_Å": {"Ag–Pu": 3.53, "K–Ag": 3.63, "K–K": 3.85}, "lowest_mixture_of_other_formulas": [{"formula": "KAgPuSe3", "space_group": "Cmcm", "share_of_atoms": 0.444, "formation_energy_eV_per_atom": -1.293, "structure_is_from": "OQMD"}, {"formula": "K2Ag4Se3", "space_group": "C2/m", "share_of_atoms": 0.333, "formation_energy_eV_per_atom": -0.612, "structure_is_from": "the Materials Project"}, {"formula": "K2PuSe3", "space_group": "C2/m", "share_of_atoms": 0.222, "formation_energy_eV_per_atom": -1.61, "structure_is_from": "Alexandria"}], "energy_above_that_mixture_meV_per_atom": -24}, "structure": {"cell": {"a": 15.29, "b": 4.216, "c": 7.842, "beta": 110.57}, "sites": [["K", "4i", 0.1342, 0, 0.5719], ["Ag", "4i", 0.3179, 0, 0.0168], ["Pu", "2a", 0, 0, 0], ["Se", "4i", 0.1952, 0, 0.2038], ["Se", "4i", 0.4908, 0, 0.2428]], "relaxed_in": "r²SCAN+rVV10", "before_relaxation": {"source": "a calculated one from the Alexandria database", "space_group": "C2/m", "cell": {"a": 15.431, "b": 4.26, "c": 7.969, "beta": 109.95}, "sites": [["K", "4i", 0.1348, 0, 0.5726], ["Ag", "4i", 0.3198, 0, 0.0166], ["Pu", "2a", 0, 0, 0], ["Se", "4i", 0.1942, 0, 0.2004], ["Se", "4i", 0.4918, 0, 0.2392]]}}, "notes_on_the_results": {"notes": ["Through its 4 Se, Ag shares edges with 2 Ag and 2 Pu, and corners with 2 Ag (Ag–Se–Ag 103°) and 1 Pu. Through its 6 Se, Pu shares edges with 4 Ag and 2 Pu, and corners with 2 Ag. That count leaves out K.", "The relaxed crystal is itself among the listed phases, one from Alexandria.", "Its gap is called direct or indirect in the zone of the magnetic cell, which is twice as large as the crystal's primitive cell and folds its bands. r²SCAN puts the filled 5f levels of plutonium too high and the empty ones too low, so the real gap may be much wider than r²SCAN's.", "Spin–orbit coupling changes the gap by at most a third, and on average narrows the direct gaps by under a third of the least one, so the bands are taken not to be inverted by it. Its band edges weren't searched for again with spin–orbit coupling, so its gap with that may be too wide."]}, "run_times": {"relaxation_and_ground_state": ["The learned potential PET-OMat, first guess at the structure, which DFT may not use (9 atoms): 9 s on 4 vCPUs (AMD EPYC).", "r²SCAN+rVV10 single point, 2 runs (9 atoms, spin-polarised): 1.9 min (80 k-points, light settings) and 2.5 min (48 k-points) on 4 vCPUs (Intel Xeon).", "r²SCAN+rVV10 single point, 13 runs (spin-polarised): from 15 s (9 atoms, 98 k-points, light settings) to 3.4 min (18 atoms, 108 k-points) on 16 vCPUs, summing to 12 min.", "r²SCAN+rVV10 relaxation (9 atoms, 80 k-points, spin-polarised, 7 steps): 77 s on 16 vCPUs (AMD EPYC).", "r²SCAN+rVV10 single point with band energies, 3 runs (18 atoms, spin-polarised): from 1.9 min (108 k-points, bands at 90 k-points) to 4.1 min (108 k-points, bands at 35 k-points) on 16 vCPUs, summing to 8.3 min.", "r²SCAN+rVV10+SOC single point with band energies (18 atoms, 36 k-points, bands at 8 k-points): 13 min on 16 vCPUs (Intel Xeon).", "Together these used 9.3 vCPU-hours."]}}